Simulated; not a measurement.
{"material": "NiAl on InAs(001)", "family": "semiconductors under one contact", "design": {"semiconductor": "InAs", "face": "(001)", "contact": "NiAl"}, "name": "NiAl on InAs(001)", "semiconductor": "InAs", "semiconductor_face": "(001)", "contact": "NiAl", "contact_structure": "CsCl type", "contact_space_group": "Pm-3m", "spin": "none, so any magnetic order is left out", "terminating_element": null, "segregated_element": null, "method": "Periodic cells of alternating semiconductor and contact, each with two interfaces and its own orientation of the contact, which takes the strain. The learned potential PET-MAD chose each cell's endings and arrangement. Our DFT code then relaxed all but the semiconductor's middle in r²SCAN (PAW, 480 eV). A barrier joins r²SCAN's Fermi level to the bulk's HSE06 band edges through the electrostatic potential in that middle, with spin–orbit coupling in the valence edge. It and the interface energy are means of the cell's two interfaces. The interface energy is against the bulk semiconductor and the strained contact, whose strain energy is the learned potential's, at the chemical potentials given, which are in the middle of any range that is left free, and against the pure element for any added atoms. That with no reservoir has each cell at the potentials that favour it least, of those that the two crystals allow. A relaxation has settled once its forces are under 0.12 eV/Å and the next step promises under 0.03 eV, or once they are under 0.35 eV/Å and two steps have gained under 0.03 eV.", "check_against_measurements": {"summary": "The calculated electron barriers were compared with 84 published values, for cleanly laid metals and a few silicides on 16 semiconductors, and their difference between two semiconductors under one contact was 0.42 eV off (root mean square), or 0.38 eV without two partly finished cases. Diamond, SiC, GaN and ZnO were then set aside, as their barriers had been 0.6 to 1.2 eV off in separate checks of changing the contact, and on the other eleven it was 0.30 eV off, against 0.58 eV for predicting none, with barriers that were 0.16 eV too low on average, and nearly 0.4 eV on ZnS, ZnTe and CdTe. The difference between two contacts on one III–V crystal was worse than predicting none, and so was that between two nitrides or other such compounds on Si or Ge. On Ge, counting a later comparison, six of the seven contacts that were calculated under 0.35 eV measure 0.49 to 0.60. The ordered alloys, InAs, GaSb, AlSb, AlP, BP, BAs, BeTe, CdSe, the polar faces of CdS, compound contacts on any of these but Si and Ge, hole barriers, interface energies and the effect of changing the face are unchecked.", "properties": {"electron barrier": {"bar": "missed, with an error in a change of 0.42 eV, against a bar of 0.40 and 1.50 for predicting no change, once two partly finished cases are counted", "least_change_taken_as_resolved": "0.45 eV"}}, "failed": {"a barrier's change between two contacts on one III–V crystal": "an error in a change of 0.22 eV, against a bar of 0.40 and 0.17 for predicting no change", "a barrier's change between two nitrides or other such compounds on Si or Ge": "an error in a change of 0.36 eV, against a bar of 0.40 and 0.26 for predicting no change"}}, "notes": ["arsenic's chemical potential is against its layers as r²SCAN relaxed them, which lie much further apart than in grey arsenic", "every interface is clean and at 0 K; the search lets the outer 3 to 4 Å of each crystal mix, which for a reactive metal can take up most or all of the contact, as that may be only 11 Å thick", "the search is short and can miss the lowest arrangement, and the barriers have no image lowering or band bending", "the k-mesh is shifted to leave out the zone's centre, so states at a band's very edge aren't sampled; a negative barrier means that the Fermi level lies in the band, and its size is rough", "VASP supplied the band edges' small steps from the k-mesh to the true extrema, and the spin–orbit shift"], "caution": "Some of these results are doubtful; see the notes after them.", "electron_barrier_eV": -0.35, "hole_barrier_eV": 0.6, "hse06_band_gap_eV": 0.25, "interface_energy_J_per_m2": 1.19, "interface_energy_with_no_reservoir_J_per_m2": 1.72, "values_are": "means over the cells", "cells_without_a_result": 0, "barrier_standard_error_eV": 0.1, "barrier_standard_error_is": "from the difference between a cell's two interfaces", "chemical_potentials_against_the_elements_eV": {"In": -0.39, "As": -0.39, "Ni": -0.68, "Al": -0.68}, "cells": [{"contact_face": "(100)", "contact_strains_percent": [0.6, 0.6], "area_angstrom2": 74.6, "formula": "Al45As34In28Ni36", "electron_barrier_eV": -0.38, "hole_barrier_eV": 0.63, "interface_energy_J_per_m2": 1.28, "k_mesh": [4, 4, 1], "largest_force_eV_per_angstrom": 0.084, "relaxation_settled": true, "thickest_mixed_layer_angstrom": 0.0, "contact_atoms": 81, "contact_atoms_over_3.6_angstrom_from_the_semiconductors": 63, "structure_from_the_learned_potential": {"lattice_angstrom": [[8.638, 0.0, 0.0], [0.0, 8.638, 0.0], [3.134, -0.234, 37.066]], "species": ["Al", "Al", "Al", "Al", "Al", "Al", "Al", "Al", "Al", "Ni", "Ni", "Ni", "Ni", "Ni", "Ni", "Ni", "Ni", "Ni", "Al", "Al", "Al", "Al", "Al", "Al", "Al", "Al", "Al", "As", "As", "As", "As", "As", "In", "In", "In", "In", "As", "As", "As", "As", "In", "In", "In", "In", "As", "As", "As", "As", "In", "In", "In", "In", "As", "As", "As", "As", "In", "In", "In", "In", "As", "As", "As", "As", "In", "In", "In", "In", "As", "As", "As", "As", "In", "In", "In", "In", "As", "As", "As", "As", "In", "In", "In", "In", "As", "As", "As", "As", "As", "Al", "Al", "Al", "Al", "Al", "Al", "Al", "Al", "Al", "Ni", "Ni", "Ni", "Ni", "Ni", "Ni", "Ni", "Ni", "Ni", "Al", "Al", "Al", "Al", "Al", "Al", "Al", "Al", "Al", "Ni", "Ni", "Ni", "Ni", "Ni", "Ni", "Ni", "Ni", "Ni", "Al", "Al", "Al", "Al", "Al", "Al", "Al", "Al", "Al", "Ni", "Ni", "Ni", "Ni", "Ni", "Ni", "Ni", "Ni", "Ni"], "cartesian_positions_angstrom": [[7.953, 3.843, -14.985], [5.009, 3.843, -14.984], [5.017, 0.958, -14.978], [7.946, 0.958, -14.978], [7.942, 6.718, -14.974], [5.021, 6.718, -14.973], [2.162, 0.949, -14.901], [2.162, 3.844, -14.894], [2.161, 6.722, -14.886], [6.481, 5.272, -13.664], [6.482, 8.165, -13.65], [6.482, 2.41, -13.649], [0.7, 8.135, -13.432], [3.623, 8.136, -13.433], [3.606, 5.308, -13.409], [0.716, 5.308, -13.408], [0.687, 2.386, -13.403], [3.635, 2.387, -13.404], [5.121, 3.848, -12.18], [7.842, 3.849, -12.178], [5.13, 0.951, -12.143], [7.831, 0.952, -12.141], [7.848, 6.722, -12.134], [5.114, 6.722, -12.134], [2.162, 3.78, -12.083], [2.163, 0.973, -12.09], [2.162, 6.685, -11.833], [6.482, 6.649, -10.049], [2.157, 8.464, -9.976], [6.479, 4.068, -9.941], [6.476, 1.217, -9.952], [2.157, 4.743, -9.904], [8.562, 8.581, -8.514], [4.384, 8.583, -8.514], [0.099, 4.264, -8.321], [4.214, 4.267, -8.322], [4.345, 6.478, -6.884], [4.309, 2.079, -6.885], [-0.024, 6.476, -6.886], [0.012, 2.076, -6.885], [6.478, 2.16, -5.344], [6.478, 6.478, -5.344], [2.16, 2.16, -5.344], [2.16, 6.478, -5.344], [6.478, 4.319, -3.818], [6.478, 0.0, -3.818], [2.16, 4.319, -3.818], [2.16, 0.0, -3.818], [0.0, 0.0, -2.29], [0.0, 4.319, -2.29], [4.319, 0.0, -2.29], [4.319, 4.319, -2.29], [0.0, 2.16, -0.764], [0.0, 6.478, -0.764], [4.319, 2.16, -0.764], [4.319, 6.478, -0.764], [2.16, 6.478, 0.764], [2.16, 2.16, 0.764], [6.478, 6.478, 0.764], [6.478, 2.16, 0.764], [2.16, 0.0, 2.29], [2.16, 4.319, 2.29], [6.478, 0.0, 2.29], [6.478, 4.319, 2.29], [4.319, 4.319, 3.818], [4.319, 0.0, 3.818], [0.0, 4.319, 3.818], [0.0, 0.0, 3.818], [4.319, 6.478, 5.344], [4.319, 2.16, 5.344], [0.0, 6.478, 5.344], [0.0, 2.16, 5.344], [6.479, 2.165, 6.872], [6.467, 6.482, 6.84], [2.161, 2.165, 6.832], [2.174, 6.485, 6.875], [2.166, 4.29, 8.392], [6.398, 4.341, 8.401], [6.398, 8.623, 8.398], [2.165, 0.04, 8.393], [8.593, 4.434, 9.823], [8.59, 8.541, 9.824], [4.264, 0.085, 10.026], [4.263, 4.248, 10.029], [0.444, 6.488, 11.402], [8.405, 2.167, 11.44], [5.572, 2.163, 11.455], [4.154, 6.487, 11.478], [2.349, 2.168, 11.547], [2.383, 6.485, 13.331], [8.113, 6.488, 13.58], [5.308, 6.486, 13.588], [2.419, 3.536, 13.637], [2.419, 0.802, 13.636], [5.286, 3.519, 13.638], [5.287, 0.817, 13.639], [8.186, 0.807, 13.677], [8.186, 3.531, 13.678], [6.723, 7.962, 14.903], [6.723, 5.012, 14.902], [1.01, 7.927, 14.91], [1.009, 5.045, 14.91], [3.832, 7.949, 14.936], [3.831, 5.023, 14.936], [6.749, 2.167, 15.143], [3.857, 2.168, 15.148], [0.97, 2.168, 15.169], [2.418, 6.486, 16.395], [8.184, 6.486, 16.395], [5.283, 6.487, 16.394], [2.414, 0.706, 16.48], [5.293, 0.703, 16.471], [2.414, 3.628, 16.481], [5.293, 3.631, 16.471], [8.183, 0.694, 16.483], [8.182, 3.64, 16.484], [3.857, 5.066, 17.854], [3.864, 2.166, 17.888], [3.856, 7.905, 17.856], [0.981, 5.072, 17.872], [0.975, 2.166, 17.905], [0.981, 7.899, 17.871], [6.731, 5.076, 17.833], [6.731, 2.166, 17.882], [6.732, 7.894, 17.834], [5.297, 6.486, 19.278], [5.299, 3.619, 19.285], [5.3, 0.713, 19.285], [2.43, 6.484, 19.284], [2.431, 3.615, 19.286], [2.429, 0.719, 19.285], [8.161, 6.484, 19.278], [8.158, 3.619, 19.283], [8.16, 0.715, 19.283], [3.886, 5.051, 20.714], [3.889, 2.164, 20.712], [3.88, 7.918, 20.71], [0.975, 5.047, 20.676], [0.975, 2.166, 20.666], [0.975, 7.922, 20.677], [6.708, 5.053, 20.718], [6.705, 2.164, 20.711], [6.714, 7.916, 20.713]]}, "structure_relaxed_in_r2scan": {"lattice_angstrom": [[8.638, 0.0, 0.0], [0.0, 8.638, 0.0], [3.173, -0.281, 37.01]], "species": ["Al", "Al", "Al", "Al", "Al", "Al", "Al", "Al", "Al", "Ni", "Ni", "Ni", "Ni", "Ni", "Ni", "Ni", "Ni", "Ni", "Al", "Al", "Al", "Al", "Al", "Al", "Al", "Al", "Al", "As", "As", "As", "As", "As", "In", "In", "In", "In", "As", "As", "As", "As", "In", "In", "In", "In", "As", "As", "As", "As", "In", "In", "In", "In", "As", "As", "As", "As", "In", "In", "In", "In", "As", "As", "As", "As", "In", "In", "In", "In", "As", "As", "As", "As", "In", "In", "In", "In", "As", "As", "As", "As", "In", "In", "In", "In", "As", "As", "As", "As", "As", "Al", "Al", "Al", "Al", "Al", "Al", "Al", "Al", "Al", "Ni", "Ni", "Ni", "Ni", "Ni", "Ni", "Ni", "Ni", "Ni", "Al", "Al", "Al", "Al", "Al", "Al", "Al", "Al", "Al", "Ni", "Ni", "Ni", "Ni", "Ni", "Ni", "Ni", "Ni", "Ni", "Al", "Al", "Al", "Al", "Al", "Al", "Al", "Al", "Al", "Ni", "Ni", "Ni", "Ni", "Ni", "Ni", "Ni", "Ni", "Ni"], "cartesian_positions_angstrom": [[7.943, 3.898, -14.933], [5.002, 3.896, -14.931], [5.011, 1.008, -14.928], [7.933, 1.006, -14.93], [7.928, 6.768, -14.924], [5.017, 6.769, -14.922], [2.155, 0.997, -14.84], [2.155, 3.897, -14.831], [2.154, 6.774, -14.82], [6.471, 5.329, -13.622], [6.471, 8.214, -13.614], [6.475, 2.462, -13.628], [0.694, 8.182, -13.399], [3.618, 8.181, -13.396], [3.597, 5.368, -13.366], [0.714, 5.366, -13.369], [0.693, 2.441, -13.374], [3.615, 2.439, -13.37], [5.11, 3.894, -12.15], [7.837, 3.897, -12.152], [5.119, 1.011, -12.125], [7.83, 1.008, -12.128], [7.836, 6.776, -12.101], [5.114, 6.776, -12.096], [2.154, 3.841, -12.038], [2.153, 1.018, -12.048], [2.152, 6.725, -11.79], [6.48, 6.699, -10.008], [2.158, 8.498, -9.935], [6.48, 4.008, -9.927], [6.482, 1.282, -9.954], [2.157, 4.756, -9.83], [8.513, 8.56, -8.556], [4.444, 8.562, -8.56], [0.063, 4.261, -8.314], [4.254, 4.262, -8.317], [4.349, 6.482, -6.876], [4.316, 2.056, -6.882], [-0.028, 6.481, -6.872], [0.004, 2.054, -6.88], [6.478, 2.16, -5.344], [6.478, 6.478, -5.344], [2.16, 2.16, -5.344], [2.16, 6.478, -5.344], [6.478, 4.319, -3.818], [6.478, 0.0, -3.818], [2.16, 4.319, -3.818], [2.16, 0.0, -3.818], [0.0, 0.0, -2.29], [0.0, 4.319, -2.29], [4.319, 0.0, -2.29], [4.319, 4.319, -2.29], [0.0, 2.16, -0.764], [0.0, 6.478, -0.764], [4.319, 2.16, -0.764], [4.319, 6.478, -0.764], [2.16, 6.478, 0.764], [2.16, 2.16, 0.764], [6.478, 6.478, 0.764], [6.478, 2.16, 0.764], [2.16, 0.0, 2.29], [2.16, 4.319, 2.29], [6.478, 0.0, 2.29], [6.478, 4.319, 2.29], [4.319, 4.319, 3.818], [4.319, 0.0, 3.818], [0.0, 4.319, 3.818], [0.0, 0.0, 3.818], [4.319, 6.478, 5.344], [4.319, 2.16, 5.344], [0.0, 6.478, 5.344], [0.0, 2.16, 5.344], [6.478, 2.161, 6.891], [6.468, 6.48, 6.877], [2.16, 2.162, 6.848], [2.17, 6.48, 6.903], [2.159, 4.277, 8.41], [6.368, 4.33, 8.418], [6.367, 8.632, 8.417], [2.159, 0.045, 8.408], [8.574, 4.39, 9.85], [8.574, 8.575, 9.848], [4.236, 0.133, 10.095], [4.237, 4.196, 10.097], [0.435, 6.484, 11.364], [8.321, 2.163, 11.459], [5.595, 2.164, 11.474], [4.168, 6.485, 11.473], [2.364, 2.161, 11.563], [2.406, 6.486, 13.344], [8.16, 6.487, 13.578], [5.335, 6.487, 13.582], [2.447, 3.53, 13.646], [2.449, 0.803, 13.648], [5.319, 3.52, 13.658], [5.318, 0.814, 13.66], [8.223, 0.803, 13.69], [8.224, 3.531, 13.688], [6.756, 7.955, 14.91], [6.756, 5.018, 14.908], [1.045, 7.92, 14.912], [1.047, 5.054, 14.907], [3.859, 7.946, 14.94], [3.859, 5.026, 14.937], [6.777, 2.168, 15.145], [3.889, 2.168, 15.149], [1.006, 2.166, 15.18], [2.451, 6.486, 16.374], [8.214, 6.486, 16.371], [5.31, 6.487, 16.37], [2.448, 0.715, 16.472], [5.323, 0.708, 16.459], [2.447, 3.622, 16.471], [5.323, 3.628, 16.458], [8.21, 0.698, 16.471], [8.211, 3.638, 16.469], [3.888, 5.069, 17.826], [3.903, 2.169, 17.89], [3.887, 7.904, 17.831], [1.012, 5.078, 17.844], [0.998, 2.17, 17.905], [1.012, 7.895, 17.843], [6.756, 5.081, 17.799], [6.761, 2.17, 17.874], [6.758, 7.892, 17.807], [5.327, 6.486, 19.27], [5.332, 3.63, 19.283], [5.332, 0.708, 19.281], [2.465, 6.484, 19.272], [2.464, 3.618, 19.278], [2.46, 0.722, 19.278], [8.184, 6.484, 19.264], [8.18, 3.628, 19.275], [8.185, 0.713, 19.274], [3.921, 5.058, 20.732], [3.929, 2.168, 20.719], [3.912, 7.919, 20.721], [1.003, 5.05, 20.662], [1.002, 2.174, 20.656], [1.004, 7.922, 20.654], [6.733, 5.064, 20.741], [6.728, 2.168, 20.717], [6.742, 7.914, 20.729]]}}, {"contact_face": "(110)", "contact_strains_percent": [6.7, 0.6], "area_angstrom2": 74.6, "formula": "Al42As36In32Ni42", "electron_barrier_eV": -0.32, "hole_barrier_eV": 0.56, "interface_energy_J_per_m2": 1.09, "rough_electron_barriers_at_the_semiconductors_upper_and_lower_faces_from_the_field_in_its_middle_eV": [-0.11, -0.52], "k_mesh": [4, 4, 1], "largest_force_eV_per_angstrom": 0.072, "relaxation_settled": true, "thickest_mixed_layer_angstrom": 0.0, "contact_atoms": 84, "contact_atoms_over_3.6_angstrom_from_the_semiconductors": 60, "structure_from_the_learned_potential": {"lattice_angstrom": [[8.638, 0.0, 0.0], [0.0, 8.638, 0.0], [-0.049, 0.731, 39.397]], "species": ["Al", "Al", "Al", "Al", "Al", "Al", "Ni", "Ni", "Ni", "Ni", "Ni", "Ni", "Ni", "Ni", "Ni", "Ni", "Al", "Al", "Al", "Al", "Ni", "Ni", "Al", "Al", "As", "As", "As", "As", "As", "As", "In", "In", "In", "In", "As", "As", "As", "As", "In", "In", "In", "In", "As", "As", "As", "As", "In", "In", "In", "In", "As", "As", "As", "As", "In", "In", "In", "In", "As", "As", "As", "As", "In", "In", "In", "In", "As", "As", "As", "As", "In", "In", "In", "In", "As", "As", "As", "As", "In", "In", "In", "In", "As", "As", "As", "As", "In", "In", "In", "In", "As", "As", "Ni", "Ni", "Al", "Al", "Al", "Al", "Al", "Al", "Ni", "Ni", "Ni", "Ni", "Ni", "Ni", "Ni", "Ni", "Ni", "Ni", "Al", "Al", "Al", "Al", "Al", "Al", "Ni", "Al", "Ni", "Al", "Ni", "Al", "Ni", "Al", "Ni", "Al", "Ni", "Al", "Ni", "Al", "Ni", "Al", "Ni", "Al", "Ni", "Al", "Ni", "Al", "Ni", "Al", "Ni", "Al", "Ni", "Al", "Ni", "Al", "Ni", "Al", "Ni", "Al", "Ni", "Al"], "cartesian_positions_angstrom": [[4.437, 5.729, -17.126], [4.437, 2.893, -17.127], [0.118, 5.735, -17.122], [0.118, 2.888, -17.123], [0.089, -0.007, -17.075], [4.409, 8.631, -17.066], [2.291, 4.31, -17.116], [6.622, 4.31, -17.114], [2.259, 1.407, -17.022], [2.26, 7.215, -17.02], [6.572, 7.217, -17.015], [6.572, 1.406, -17.017], [0.239, 7.069, -15.114], [4.55, 7.035, -15.111], [4.548, 1.586, -15.111], [0.237, 1.552, -15.114], [2.304, 5.722, -15.14], [2.304, 2.9, -15.14], [6.63, 5.722, -15.138], [6.63, 2.9, -15.138], [0.113, 4.311, -14.978], [4.431, 4.311, -14.982], [2.212, 8.63, -14.998], [6.504, 8.631, -14.989], [4.059, 8.633, -13.329], [8.352, 8.633, -13.316], [0.039, 5.85, -13.117], [0.043, 2.774, -13.116], [4.36, 2.787, -13.106], [4.356, 5.837, -13.108], [2.184, 2.248, -11.468], [6.498, 6.365, -11.468], [6.503, 2.247, -11.468], [2.179, 6.364, -11.468], [2.129, 8.626, -10.052], [6.447, 8.626, -10.05], [6.513, 4.306, -9.825], [2.19, 4.307, -9.824], [8.611, 8.633, -8.467], [4.292, -0.005, -8.466], [4.347, 4.314, -8.31], [0.027, 4.314, -8.306], [4.32, 6.51, -6.886], [4.32, 2.117, -6.886], [0.001, 6.511, -6.886], [0.001, 2.116, -6.886], [6.478, 2.16, -5.344], [6.478, 6.478, -5.344], [2.16, 2.16, -5.344], [2.16, 6.478, -5.344], [6.478, 4.319, -3.818], [6.478, 0.0, -3.818], [2.16, 4.319, -3.818], [2.16, 0.0, -3.818], [0.0, 0.0, -2.29], [0.0, 4.319, -2.29], [4.319, 0.0, -2.29], [4.319, 4.319, -2.29], [0.0, 2.16, -0.764], [0.0, 6.478, -0.764], [4.319, 2.16, -0.764], [4.319, 6.478, -0.764], [2.16, 6.478, 0.764], [2.16, 2.16, 0.764], [6.478, 6.478, 0.764], [6.478, 2.16, 0.764], [2.16, 0.0, 2.29], [2.16, 4.319, 2.29], [6.478, 0.0, 2.29], [6.478, 4.319, 2.29], [4.319, 4.319, 3.818], [4.319, 0.0, 3.818], [0.0, 4.319, 3.818], [0.0, 0.0, 3.818], [4.319, 6.478, 5.344], [4.319, 2.16, 5.344], [0.0, 6.478, 5.344], [0.0, 2.16, 5.344], [6.48, 2.163, 6.799], [6.475, 6.485, 6.929], [2.161, 2.163, 6.799], [2.156, 6.485, 6.929], [6.451, 4.223, 8.4], [2.132, 4.223, 8.4], [6.448, 0.107, 8.405], [2.129, 0.107, 8.405], [4.275, 0.562, 9.92], [8.597, 3.78, 9.918], [8.594, 0.562, 9.92], [4.278, 3.78, 9.918], [4.747, 6.486, 10.618], [0.429, 6.486, 10.618], [0.04, 2.168, 12.125], [4.359, 2.168, 12.126], [2.358, 6.485, 12.173], [6.677, 6.485, 12.173], [2.179, 0.769, 12.31], [6.498, 0.769, 12.31], [6.5, 3.564, 12.31], [2.181, 3.564, 12.309], [4.291, 8.118, 12.318], [8.61, 8.117, 12.318], [4.296, 4.852, 12.32], [8.615, 4.853, 12.32], [6.563, 7.9, 14.216], [2.244, 7.9, 14.216], [2.244, 5.068, 14.218], [6.563, 5.068, 14.218], [2.223, 2.166, 14.327], [6.542, 2.166, 14.328], [4.418, 6.484, 14.223], [0.099, 6.484, 14.223], [4.387, 0.766, 14.296], [0.068, 0.766, 14.296], [4.388, 3.566, 14.297], [0.068, 3.566, 14.297], [0.091, 7.908, 16.274], [2.249, 6.483, 16.265], [4.41, 7.908, 16.274], [6.568, 6.484, 16.265], [0.089, 2.165, 16.294], [2.244, 0.704, 16.278], [4.408, 2.165, 16.294], [6.563, 0.704, 16.279], [0.09, 5.057, 16.275], [2.243, 3.626, 16.283], [4.409, 5.057, 16.275], [6.562, 3.626, 16.284], [6.557, 7.919, 18.292], [0.076, 6.486, 18.286], [2.238, 7.919, 18.291], [4.395, 6.486, 18.286], [6.562, 2.159, 18.284], [0.078, 0.719, 18.283], [2.243, 2.159, 18.283], [4.397, 0.719, 18.284], [6.549, 5.05, 18.299], [0.076, 3.607, 18.286], [2.23, 5.05, 18.297], [4.396, 3.606, 18.286], [4.381, 7.935, 20.288], [6.546, 6.501, 20.307], [0.063, 7.935, 20.286], [2.226, 6.501, 20.305], [4.382, 2.151, 20.287], [6.538, 0.724, 20.315], [0.064, 2.15, 20.285], [2.221, 0.724, 20.313], [4.387, 5.042, 20.283], [6.546, 3.585, 20.302], [0.067, 5.042, 20.286], [2.226, 3.585, 20.3]]}, "structure_relaxed_in_r2scan": {"lattice_angstrom": [[8.638, 0.0, 0.0], [0.0, 8.638, 0.0], [-0.045, 0.722, 39.364]], "species": ["Al", "Al", "Al", "Al", "Al", "Al", "Ni", "Ni", "Ni", "Ni", "Ni", "Ni", "Ni", "Ni", "Ni", "Ni", "Al", "Al", "Al", "Al", "Ni", "Ni", "Al", "Al", "As", "As", "As", "As", "As", "As", "In", "In", "In", "In", "As", "As", "As", "As", "In", "In", "In", "In", "As", "As", "As", "As", "In", "In", "In", "In", "As", "As", "As", "As", "In", "In", "In", "In", "As", "As", "As", "As", "In", "In", "In", "In", "As", "As", "As", "As", "In", "In", "In", "In", "As", "As", "As", "As", "In", "In", "In", "In", "As", "As", "As", "As", "In", "In", "In", "In", "As", "As", "Ni", "Ni", "Al", "Al", "Al", "Al", "Al", "Al", "Ni", "Ni", "Ni", "Ni", "Ni", "Ni", "Ni", "Ni", "Ni", "Ni", "Al", "Al", "Al", "Al", "Al", "Al", "Ni", "Al", "Ni", "Al", "Ni", "Al", "Ni", "Al", "Ni", "Al", "Ni", "Al", "Ni", "Al", "Ni", "Al", "Ni", "Al", "Ni", "Al", "Ni", "Al", "Ni", "Al", "Ni", "Al", "Ni", "Al", "Ni", "Al", "Ni", "Al", "Ni", "Al", "Ni", "Al"], "cartesian_positions_angstrom": [[4.428, 5.733, -17.124], [4.428, 2.895, -17.13], [0.109, 5.739, -17.118], [0.109, 2.89, -17.125], [0.074, 0.01, -17.053], [4.394, 8.648, -17.036], [2.282, 4.312, -17.126], [6.614, 4.312, -17.125], [2.247, 1.408, -17.022], [2.244, 7.24, -17.029], [6.555, 7.243, -17.023], [6.559, 1.404, -17.016], [0.184, 7.045, -15.088], [4.497, 6.992, -15.079], [4.495, 1.643, -15.082], [0.181, 1.59, -15.09], [2.273, 5.731, -15.176], [2.273, 2.905, -15.17], [6.604, 5.73, -15.176], [6.605, 2.905, -15.17], [0.084, 4.324, -14.992], [4.402, 4.323, -15.006], [2.179, 8.644, -15.014], [6.463, 8.644, -15.0], [4.019, 8.641, -13.349], [8.298, 8.642, -13.321], [0.09, 5.801, -13.104], [0.095, 2.833, -13.107], [4.411, 2.867, -13.089], [4.406, 5.765, -13.086], [2.234, 2.234, -11.525], [6.55, 6.375, -11.517], [6.554, 2.231, -11.525], [2.23, 6.372, -11.517], [2.14, 8.625, -10.062], [6.456, 8.625, -10.058], [6.527, 4.303, -9.854], [2.203, 4.303, -9.852], [8.622, 8.629, -8.48], [4.302, -0.009, -8.477], [4.359, 4.312, -8.34], [0.039, 4.312, -8.334], [4.322, 6.506, -6.878], [4.321, 2.119, -6.879], [0.003, 6.508, -6.877], [0.003, 2.117, -6.878], [6.478, 2.16, -5.344], [6.478, 6.478, -5.344], [2.16, 2.16, -5.344], [2.16, 6.478, -5.344], [6.478, 4.319, -3.818], [6.478, 0.0, -3.818], [2.16, 4.319, -3.818], [2.16, 0.0, -3.818], [0.0, 0.0, -2.29], [0.0, 4.319, -2.29], [4.319, 0.0, -2.29], [4.319, 4.319, -2.29], [0.0, 2.16, -0.764], [0.0, 6.478, -0.764], [4.319, 2.16, -0.764], [4.319, 6.478, -0.764], [2.16, 6.478, 0.764], [2.16, 2.16, 0.764], [6.478, 6.478, 0.764], [6.478, 2.16, 0.764], [2.16, 0.0, 2.29], [2.16, 4.319, 2.29], [6.478, 0.0, 2.29], [6.478, 4.319, 2.29], [4.319, 4.319, 3.818], [4.319, 0.0, 3.818], [0.0, 4.319, 3.818], [0.0, 0.0, 3.818], [4.319, 6.478, 5.344], [4.319, 2.16, 5.344], [0.0, 6.478, 5.344], [0.0, 2.16, 5.344], [6.48, 2.164, 6.817], [6.478, 6.485, 6.949], [2.162, 2.164, 6.817], [2.159, 6.485, 6.949], [6.46, 4.231, 8.412], [2.141, 4.231, 8.412], [6.461, 0.1, 8.413], [2.142, 0.1, 8.413], [4.289, 0.575, 9.947], [8.607, 3.76, 9.947], [8.608, 0.575, 9.947], [4.288, 3.76, 9.947], [4.736, 6.486, 10.635], [0.417, 6.486, 10.636], [0.03, 2.164, 12.152], [4.349, 2.164, 12.153], [2.351, 6.482, 12.207], [6.669, 6.482, 12.208], [2.176, 0.764, 12.34], [6.495, 0.764, 12.34], [6.497, 3.566, 12.34], [2.178, 3.566, 12.339], [4.285, 8.123, 12.324], [8.604, 8.123, 12.323], [4.29, 4.846, 12.324], [8.609, 4.846, 12.324], [6.56, 7.909, 14.25], [2.241, 7.909, 14.25], [2.245, 5.059, 14.243], [6.564, 5.059, 14.244], [2.232, 2.165, 14.328], [6.552, 2.165, 14.329], [4.416, 6.48, 14.223], [0.097, 6.48, 14.222], [4.388, 0.768, 14.304], [0.069, 0.768, 14.304], [4.388, 3.566, 14.307], [0.069, 3.566, 14.306], [0.09, 7.899, 16.256], [2.248, 6.478, 16.271], [4.408, 7.9, 16.257], [6.566, 6.478, 16.272], [0.083, 2.166, 16.315], [2.242, 0.703, 16.278], [4.402, 2.165, 16.316], [6.561, 0.703, 16.278], [0.098, 5.064, 16.264], [2.243, 3.63, 16.283], [4.417, 5.064, 16.264], [6.562, 3.63, 16.284], [6.551, 7.92, 18.284], [0.07, 6.49, 18.279], [2.232, 7.92, 18.282], [4.389, 6.491, 18.279], [6.552, 2.157, 18.259], [0.074, 0.708, 18.273], [2.233, 2.157, 18.258], [4.393, 0.708, 18.274], [6.537, 5.052, 18.311], [0.07, 3.612, 18.276], [2.219, 5.052, 18.31], [4.389, 3.611, 18.277], [4.388, 7.942, 20.287], [6.545, 6.507, 20.294], [0.069, 7.941, 20.284], [2.225, 6.506, 20.292], [4.38, 2.144, 20.257], [6.54, 0.728, 20.299], [0.062, 2.144, 20.253], [2.221, 0.728, 20.297], [4.387, 5.042, 20.255], [6.545, 3.573, 20.289], [0.068, 5.042, 20.258], [2.225, 3.574, 20.287]]}}], "notes_on_the_results": {"notes": ["in cells 1 and 2 the two interfaces together are rich in the semiconductor's anions, as the search could choose among a face's endings and add atoms; a real contact with fewer to draw on could have another barrier", "at electron barriers under 0.11 eV the Fermi level is inside r²SCAN's own conduction band, whose electrons may hold the barrier up", "the search could add or remove atoms at the chemical potentials given, as if from a reservoir, and the interface energy includes what that gained; had the two crystals been their only source, with pure elements left over, the same cells would give 1.72 J/m², or less if those elements reacted in turn"]}, "run_times": ["structure search with the learned potential PET-MAD, 4 runs (71 to 152 atoms): 400 to 807 s each on 16 vCPUs (AMD EPYC).", "r²SCAN relaxation in our DFT code, 2 runs (143 to 152 atoms): 151 to 461 s each on 16 vCPUs (AMD EPYC).", "r²SCAN single point in our DFT code (143 atoms): 869 s on 16 vCPUs (AMD EPYC).", "r²SCAN single point in our DFT code (152 atoms): 290 s on 16 vCPUs (AMD EPYC)."]}